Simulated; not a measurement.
{"formula": "SrAg2ZrCl8", "space_group": "P-1", "property": "band gap", "method": {"name": "HSE06, without phonons or spin–orbit coupling, but for the values that name the coupling", "program": "dft", "known_error": "In our tests on nine compounds of Cu with an early transition metal, HSE06 was usually too wide, by 0.3 eV on average, and in two such oxides of Ag it was within 0.25."}, "notes": ["HSE06's band edges were sought on its k-mesh, at points where the ground state's bands lie at or near their edges, and where its own levels pointed to a narrower gap. So a place that symmetry doesn't fix is usually taken from those bands, and is only rough.", "Coordinates of k are in the reciprocal axes of the conventional cell."], "caution": "The crystal's structure or ground state is in some doubt; see the notes after the results.", "structure": {"cell": {"a": 6.45, "b": 6.357, "c": 8.311, "alpha": 69.39, "beta": 87.93, "gamma": 78.91}, "sites": [["Ag", "2i", 0.4913, 0.2795, 0.2088], ["Sr", "1a", 0, 0, 0], ["Zr", "1b", 0, 0, 0.5], ["Cl", "2i", 0.063, 0.2823, 0.21], ["Cl", "2i", 0.1326, 0.224, 0.6495], ["Cl", "2i", 0.3567, 0.7806, 0.4997], ["Cl", "2i", 0.4159, 0.74, 0.0827]], "relaxed_in": "r²SCAN+rVV10", "starting_structure": "a calculated one from the Alexandria database"}, "values": {"band_gap_eV": 3.33, "gap_type": "indirect", "valence_top_at": "near k = (0.3, 0.29, 0.52)", "conduction_bottom_at": "zone-boundary point k = (0, 0.5, 0)", "least_direct_gap_eV": 3.47, "least_direct_gap_at": "zone-boundary point k = (0.5, 0, −0.5)", "band_gap_with_spin_orbit_eV": 3.31}, "ground_state": {"method": "r²SCAN+rVV10", "program": "dft", "energy_above_hull_meV_per_atom": 54, "band_gap_eV": 2.33, "magnetic_order": "none"}, "notes_on_the_results": {"notes": ["The gap with spin–orbit coupling is HSE06's, less the 0.02 eV that the coupling takes from the gap in r²SCAN on this structure.", "The remaining notes are on the crystal's structure and ground state.", "The crystal's relaxation moved far from the starting structure."]}, "run_times": {"this_property": ["HSE06 single point with band energies (12 atoms, 40 k-points, bands at 5 k-points): 36 s on 16 vCPUs (Intel Xeon).", "r²SCAN single point (12 atoms, 40 k-points): 18 s on 4 vCPUs (Intel Xeon).", "r²SCAN single point (12 atoms, 144 k-points): 14 s on 16 vCPUs (Intel Xeon).", "r²SCAN single point with band energies, 2 runs (12 atoms, 40 k-points): 11 s (bands at 59 k-points) and 19 s (bands at 145 k-points) on 16 vCPUs (Intel Xeon).", "r²SCAN single point with band energies (12 atoms, 40 k-points, bands at 15 k-points): 18 s on 4 vCPUs (Intel Xeon).", "r²SCAN+SOC single point with band energies (12 atoms, 40 k-points, with a search for the band edges over many further k-points): 11 s on 16 vCPUs (AMD EPYC).", "Together these used 27 vCPU-minutes.", "Of these, the runs added for a study of the band edges with spin–orbit coupling (methods run: r²SCAN, r²SCAN+SOC) used 17 vCPU-minutes.", "A calculation may also rest on runs that weren't added for it."]}}